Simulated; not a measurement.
{"formula": "LaCu3Mn4O12", "space_group": "Im-3", "property": "orbital make-up of the electronic states", "method": {"name": "r²SCAN+U (U = 3 eV on Cu and 1.7 eV on Mn), with Löwdin's projections of the states", "program": "our DFT code", "known_error": "In our tests on eleven compounds of Cr to Ni, VASP's U, which acts on other orbitals than our DFT code's, gave the d states 1 to 9 points more of the valence edge, in one made the lowest empty state another band's, and moved the d states' centre up by up to 0.4 eV and the anion's p down by up to 0.6 in the five where those were compared, while another choice of orbitals often changes a share by 10 to 60% of itself."}, "notes": ["Our DFT code projects the states on free atoms' orbitals, made orthogonal by Löwdin's method, and our own script averages over energy, so counts and shares are approximate.", "A shell's centre is the mean energy of the middle 80% of its filled states, over all its element's atoms, and its marks are the means around their 10% and 90% points. Its count includes its share of the bonds, so a formally empty shell has one too.", "What a shell has below the lowest energy that is counted, as in the 2s bands of N, O and F, is left out, so its count can be short.", "Energies are from the Fermi level, and states are counted down to −12 eV. A shell may have gaps between its marks, so its centre is a mean and needn't be a level. Weight in a distant band can pull a mark far out, and the centre too.", "The U lowers the filled states of the shell that it acts on and raises the empty ones, so these figures depend on its size.", "Densities of states are of both spins, and are converged to about 5%, except beside narrow peaks and in dips. Those at the Fermi level are averaged over about 0.1 eV, so beside a steep edge they take in its tail.", "The rest of the states lies in shells that aren't named, such as most elements' outer s, or in no orbital, as between the atoms. Most metals' empty p shells aren't projected on, so their neighbours' counts and shares take in part of that weight.", "The d shell of La is wide enough to take in part of the neighbours' states, so its weight in the filled states and at the Fermi level can be too high.", "The f shell of La is empty in the free atom, so its count is mixed in from other states, and its weight in the filled states and at the Fermi level depends much on the projection.", "The remaining notes are on the crystal's structure and ground state.", "r²SCAN+U can choose the wrong magnetic order, or give one to a crystal that really has none."], "caution": "The crystal's structure or ground state is in some doubt; see the notes after the results.", "values": {"filled_shells": {"La 5d": {"electrons_per_atom": 1.2, "centre_eV": -4.26, "lower_mark_eV": -6.9, "upper_mark_eV": -2.0}, "La 4f": {"electrons_per_atom": 0.2, "centre_eV": -3.08, "lower_mark_eV": -6.3, "upper_mark_eV": -1.6}, "Cu 3d": {"electrons_per_atom": 9.2, "centre_eV": -4.12, "lower_mark_eV": -6.3, "upper_mark_eV": -2.4}, "Mn 3d": {"electrons_per_atom": 4.8, "centre_eV": -4.89, "lower_mark_eV": -6.9, "upper_mark_eV": -2.0}, "O 2p": {"electrons_per_atom": 5.0, "centre_eV": -3.99, "lower_mark_eV": -6.7, "upper_mark_eV": -1.6}}, "states_at_the_fermi_level_per_eV_per_atom": 0.15, "mean_states_per_eV_per_atom_in_ranges_from_the_fermi_level": {"−1.5 to 0 eV": 0.23, "−0.3 to 0 eV": 0.13, "0 to 0.3 eV": 0.2, "0 to 1.5 eV": 0.15}, "shares_at_the_fermi_level_percent": {"Mn 3d": 53, "O 2p": 33, "Cu 3d": 5, "the rest": 9}, "states_at_the_fermi_level_per_eV_per_atom_of_its_element": {"La 5d": 0.004, "La 4f": 0.004, "Cu 3d": 0.05, "Mn 3d": 0.39, "O 2p": 0.08}}, "structure": {"cell": {"a": 7.321}, "sites": [["La", "2a", 0, 0, 0], ["Cu", "6b", 0, 0.5, 0.5], ["Mn", "8c", 0.25, 0.25, 0.25], ["O", "24g", 0, 0.1822, 0.302]], "relaxed_in": "r²SCAN+U (U = 3 eV on Cu and 1.7 eV on Mn)", "starting_structure": "a calculated one from the Alexandria database"}, "ground_state": {"method": "r²SCAN+U", "program": "our DFT code", "energy_above_hull_meV_per_atom": 0, "magnetic_order": "ferrimagnetic"}, "notes_on_the_results": {"notes": ["Within 1.5 eV of the Fermi level the density of states, per eV and atom and averaged over about 0.1 eV, is highest (0.92) at −1.40 eV. Unaveraged, it is under 0.002, as in a gap or a very light band, from about −0.88 to −0.63 eV.", "The remaining notes are on the crystal's structure and ground state.", "The electrons with a U may settle in several states, and this is the lowest that a search found in this cell.", "The crystal comes out as a metal with its U, which suits insulators: a U favours moments, and an order of charges or orbitals that would open a gap can be missed."]}, "run_times": {"this_property": ["Our DFT code, r²SCAN+U single point with density of states (20 atoms, 7×7×7 k-mesh, 13×13×13 k-mesh for the density of states, spin-polarised): 46 s on 16 vCPUs (AMD EPYC)."]}}